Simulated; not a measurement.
{"material": "amorphous Hf₀.₆Ti₀.₄O₂ on 4H-SiC", "family": "amorphous insulators on GaN and silicon carbide", "design": {"channel": "4H-SiC", "host": "Hf", "guest": "Ti", "share": 0.4, "nitrogen": 0}, "what": "one periodic stack of amorphous Hf₀.₆Ti₀.₄O₂ and 4H-SiC(0001), with two interfaces", "formula": "Hf18Ti12C120H24O72Si120", "method": "Quenched from the melt with the learned potential PET-MAD, and partly relaxed in r²SCAN with the channel's inner planes held. The barriers use this stack's line-up, HSE06 edges for the channel, and dielectric-dependent PBE0 edges for the vibrating glass. The channel is two mirrored halves, whose backs are capped with hydrogen and face each other across a gap.", "check_against_measurements": {"summary": "Barriers for holes were compared with 18 photoemission values from three groups, mostly of simple oxides on GaN. A change of insulator within one group's values was 0.63 eV off, against 1.03 eV for predicting no change, but among the metal oxides alone it was hardly better than predicting no change. Barriers for electrons failed the same check (1.6 eV off, no better than no change), and oxynitrides, the interface's own dipole and the other properties are unchecked.", "properties": {"barrier for holes": {"bar": "missed, with an error in a change of 0.63 eV, where 0.5 was allowed and predicting no change gives 1.03", "least_change_taken_as_resolved": "0.65 eV"}}, "failed": {"barrier for electrons": "an error in a change of 1.63 eV, against a bar of 0.50 and 1.60 for predicting no change"}}, "known_limit": "Against 12 measured cases on GaN and SiC, ten of this method's conduction edges were within about 0.8 eV, as often high as low. MgO's was about 3 eV too low, and that of an oxide of Al and Ti 1.5 eV too high. So a change in the barrier for electrons between insulators was no better than predicting none.", "caveats": ["By our own rule, a cell is partly crystallised if its cations' strongest Bragg peak is over half a perfect crystal's. Glassy ones have 0.15 to 0.4 of it, and some lie between.", "The hybrid's gaps of these glasses can miss those of real films by about 2 eV either way. Silica's is 9.9 eV against a measured 8.9 (Afanas'ev and Stesmans, 2000), and MgO's barriers on GaN are 2.3 eV for holes and 0.1 for electrons, against a measured 1.2 and 2.8 (Supardan and colleagues, 2019)."], "against_photoemission": "This very pair wasn't compared. In the check's HfO₂ on 4H-SiC, the insulator's conduction edge over the channel's valence edge is 0.23 eV above one group's measured value, and the barrier for holes is 0.57 eV above one group's measured value. This design may miss by another amount.", "quench_ps": 13.8, "partly_crystallised": false, "strongest_bragg_peak_of_the_cations": 0.39, "barriers_ev": {"electrons": 0.443, "holes": 1.752}, "r2scan_gap_at_one_k_point_ev": 2.207, "largest_force_left_ev_angstrom": 0.173, "structure_from_learned_potential": {"lattice_angstrom": [[9.228, 5.328, 0.0], [-9.228, 5.328, 0.0], [0.0, 0.0, 43.036]], "sites_fractional": [["Si", 0.9994, 0.4998, 0.6398], ["Si", 0.1668, 0.8324, 0.6367], ["Si", 0.995, 0.9959, 0.6375], ["Si", 0.1656, 0.3331, 0.6291], ["Si", 0.3345, 0.6703, 0.6374], ["Si", 0.3374, 0.1676, 0.637], ["Si", 0.5033, 0.5047, 0.6372], ["Si", 0.666, 0.8344, 0.6367], ["Si", 0.4985, 0.9999, 0.6377], ["Si", 0.6677, 0.34, 0.6375], ["Si", 0.8343, 0.6703, 0.6367], ["Si", 0.827, 0.1622, 0.6376], ["C", 0.1655, 0.6639, 0.6229], ["C", 0.3332, 0.0004, 0.6221], ["C", 0.1663, 0.1651, 0.6236], ["C", 0.3335, 0.5015, 0.6229], ["C", 0.4997, 0.8345, 0.6219], ["C", 0.4997, 0.3364, 0.6224], ["C", 0.6672, 0.6686, 0.6215], ["C", 0.8326, 0.0003, 0.622], ["C", 0.6644, 0.1693, 0.623], ["C", 0.8364, 0.5031, 0.6229], ["C", 0.0012, 0.8345, 0.6221], ["C", 0.9972, 0.3319, 0.6234], ["Si", 0.1661, 0.6662, 0.5788], ["Si", 0.3338, 0.0, 0.5784], ["Si", 0.1664, 0.1655, 0.5779], ["Si", 0.3341, 0.5011, 0.5778], ["Si", 0.4999, 0.834, 0.5784], ["Si", 0.5006, 0.3339, 0.5785], ["Si", 0.6671, 0.667, 0.5782], ["Si", 0.8325, 0.9994, 0.5784], ["Si", 0.6656, 0.1668, 0.5789], ["Si", 0.8342, 0.5009, 0.5789], ["Si", 0.9997, 0.8331, 0.5784], ["Si", 0.9987, 0.3333, 0.5781], ["C", 0.1667, 0.5, 0.5638], ["C", 0.3333, 0.8333, 0.5638], ["C", 0.1667, 1.0, 0.5638], ["C", 0.3333, 0.3333, 0.5638], ["C", 0.5, 0.6667, 0.5638], ["C", 0.5, 0.1667, 0.5638], ["C", 0.6667, 0.5, 0.5638], ["C", 0.8333, 0.8333, 0.5638], ["C", 0.6667, 1.0, 0.5638], ["C", 0.8333, 0.3333, 0.5638], ["C", 0.0, 0.6667, 0.5638], ["C", 0.0, 0.1667, 0.5638], ["Si", 0.1667, 0.5, 0.5198], ["Si", 0.3333, 0.8333, 0.5198], ["Si", 0.1667, 1.0, 0.5198], ["Si", 0.3333, 0.3333, 0.5198], ["Si", 0.5, 0.6667, 0.5198], ["Si", 0.5, 0.1667, 0.5198], ["Si", 0.6667, 0.5, 0.5198], ["Si", 0.8333, 0.8333, 0.5198], ["Si", 0.6667, 1.0, 0.5198], ["Si", 0.8333, 0.3333, 0.5198], ["Si", 0.0, 0.6667, 0.5198], ["Si", 0.0, 0.1667, 0.5198], ["C", 0.1667, 0.6667, 0.5051], ["C", 0.3333, 0.0, 0.5051], ["C", 0.1667, 0.1667, 0.5051], ["C", 0.3333, 0.5, 0.5051], ["C", 0.5, 0.8333, 0.5051], ["C", 0.5, 0.3333, 0.5051], ["C", 0.6667, 0.6667, 0.5051], ["C", 0.8333, 0.0, 0.5051], ["C", 0.6667, 0.1667, 0.5051], ["C", 0.8333, 0.5, 0.5051], ["C", 0.0, 0.8333, 0.5051], ["C", 0.0, 0.3333, 0.5051], ["Si", 0.1667, 0.6667, 0.4612], ["Si", 0.3333, 0.0, 0.4612], ["Si", 0.1667, 0.1667, 0.4612], ["Si", 0.3333, 0.5, 0.4612], ["Si", 0.5, 0.8333, 0.4612], ["Si", 0.5, 0.3333, 0.4612], ["Si", 0.6667, 0.6667, 0.4612], ["Si", 0.8333, 0.0, 0.4612], ["Si", 0.6667, 0.1667, 0.4612], ["Si", 0.8333, 0.5, 0.4612], ["Si", 0.0, 0.8333, 0.4612], ["Si", 0.0, 0.3333, 0.4612], ["C", 1.0, 0.5, 0.4468], ["C", 0.1667, 0.8333, 0.4468], ["C", 0.0, 0.0, 0.4468], ["C", 0.1667, 0.3333, 0.4468], ["C", 0.3333, 0.6667, 0.4468], ["C", 0.3333, 0.1667, 0.4468], ["C", 0.5, 0.5, 0.4468], ["C", 0.6667, 0.8333, 0.4468], ["C", 0.5, 1.0, 0.4468], ["C", 0.6667, 0.3333, 0.4468], ["C", 0.8333, 0.6667, 0.4468], ["C", 0.8333, 0.1667, 0.4468], ["Si", 1.0, 0.5, 0.4028], ["Si", 0.1667, 0.8333, 0.4028], ["Si", 0.0, 0.0, 0.4028], ["Si", 0.1667, 0.3333, 0.4028], ["Si", 0.3333, 0.6667, 0.4028], ["Si", 0.3333, 0.1667, 0.4028], ["Si", 0.5, 0.5, 0.4028], ["Si", 0.6667, 0.8333, 0.4028], ["Si", 0.5, 1.0, 0.4028], ["Si", 0.6667, 0.3333, 0.4028], ["Si", 0.8333, 0.6667, 0.4028], ["Si", 0.8333, 0.1667, 0.4028], ["C", 0.1667, 0.6667, 0.3881], ["C", 0.3333, 0.0, 0.3881], ["C", 0.1667, 0.1667, 0.3881], ["C", 0.3333, 0.5, 0.3881], ["C", 0.5, 0.8333, 0.3881], ["C", 0.5, 0.3333, 0.3881], ["C", 0.6667, 0.6667, 0.3881], ["C", 0.8333, 0.0, 0.3881], ["C", 0.6667, 0.1667, 0.3881], ["C", 0.8333, 0.5, 0.3881], ["C", 0.0, 0.8333, 0.3881], ["C", 0.0, 0.3333, 0.3881], ["H", 0.1667, 0.6667, 0.3632], ["H", 0.3333, 0.0, 0.3632], ["H", 0.1667, 0.1667, 0.3632], ["H", 0.3333, 0.5, 0.3632], ["H", 0.5, 0.8333, 0.3632], ["H", 0.5, 0.3333, 0.3632], ["H", 0.6667, 0.6667, 0.3632], ["H", 0.8333, 0.0, 0.3632], ["H", 0.6667, 0.1667, 0.3632], ["H", 0.8333, 0.5, 0.3632], ["H", 0.0, 0.8333, 0.3632], ["H", 0.0, 0.3333, 0.3632], ["Si", 0.9963, 0.5019, 0.9992], ["Si", 0.1609, 0.8361, 0.0012], ["Si", 0.9926, 0.9985, 1.0], ["Si", 0.1591, 0.3341, 0.9983], ["Si", 0.3285, 0.6694, 0.9992], ["Si", 0.3299, 0.1675, 0.9988], ["Si", 0.4971, 0.5033, 0.9999], ["Si", 0.6636, 0.8396, 0.0004], ["Si", 0.4952, 0.0038, 0.9991], ["Si", 0.6652, 0.338, 1.0], ["Si", 0.8283, 0.6669, 0.0009], ["Si", 0.8299, 0.171, 0.9995], ["C", 0.1629, 0.6678, 0.0141], ["C", 0.3301, 0.0019, 0.0147], ["C", 0.1624, 0.168, 0.0131], ["C", 0.3282, 0.5013, 0.0135], ["C", 0.495, 0.836, 0.0141], ["C", 0.497, 0.3358, 0.0138], ["C", 0.6635, 0.6709, 0.0146], ["C", 0.8294, 0.0045, 0.0146], ["C", 0.6627, 0.1689, 0.014], ["C", 0.8317, 0.5022, 0.0149], ["C", 0.9945, 0.8338, 0.0155], ["C", 0.9955, 0.3358, 0.0143], ["Si", 0.1661, 0.6664, 0.0583], ["Si", 0.3331, 0.0005, 0.0584], ["Si", 0.1661, 0.1671, 0.0577], ["Si", 0.3322, 0.5001, 0.0579], ["Si", 0.4989, 0.8337, 0.0583], ["Si", 0.4994, 0.3337, 0.0581], ["Si", 0.6662, 0.6676, 0.0585], ["Si", 0.8327, 0.001, 0.0585], ["Si", 0.666, 0.167, 0.0582], ["Si", 0.8334, 0.5003, 0.0586], ["Si", 0.999, 0.8334, 0.0588], ["Si", 0.9992, 0.3338, 0.0582], ["C", 0.1667, 0.5, 0.073], ["C", 0.3333, 0.8333, 0.073], ["C", 0.1667, 1.0, 0.073], ["C", 0.3333, 0.3333, 0.073], ["C", 0.5, 0.6667, 0.073], ["C", 0.5, 0.1667, 0.073], ["C", 0.6667, 0.5, 0.073], ["C", 0.8333, 0.8333, 0.073], ["C", 0.6667, 1.0, 0.073], ["C", 0.8333, 0.3333, 0.073], ["C", 0.0, 0.6667, 0.073], ["C", 0.0, 0.1667, 0.073], ["Si", 0.1667, 0.5, 0.117], ["Si", 0.3333, 0.8333, 0.117], ["Si", 0.1667, 1.0, 0.117], ["Si", 0.3333, 0.3333, 0.117], ["Si", 0.5, 0.6667, 0.117], ["Si", 0.5, 0.1667, 0.117], ["Si", 0.6667, 0.5, 0.117], ["Si", 0.8333, 0.8333, 0.117], ["Si", 0.6667, 1.0, 0.117], ["Si", 0.8333, 0.3333, 0.117], ["Si", 0.0, 0.6667, 0.117], ["Si", 0.0, 0.1667, 0.117], ["C", 0.1667, 0.6667, 0.1317], ["C", 0.3333, 0.0, 0.1317], ["C", 0.1667, 0.1667, 0.1317], ["C", 0.3333, 0.5, 0.1317], ["C", 0.5, 0.8333, 0.1317], ["C", 0.5, 0.3333, 0.1317], ["C", 0.6667, 0.6667, 0.1317], ["C", 0.8333, 0.0, 0.1317], ["C", 0.6667, 0.1667, 0.1317], ["C", 0.8333, 0.5, 0.1317], ["C", 0.0, 0.8333, 0.1317], ["C", 0.0, 0.3333, 0.1317], ["Si", 0.1667, 0.6667, 0.1755], ["Si", 0.3333, 0.0, 0.1755], ["Si", 0.1667, 0.1667, 0.1755], ["Si", 0.3333, 0.5, 0.1755], ["Si", 0.5, 0.8333, 0.1755], ["Si", 0.5, 0.3333, 0.1755], ["Si", 0.6667, 0.6667, 0.1755], ["Si", 0.8333, 0.0, 0.1755], ["Si", 0.6667, 0.1667, 0.1755], ["Si", 0.8333, 0.5, 0.1755], ["Si", 0.0, 0.8333, 0.1755], ["Si", 0.0, 0.3333, 0.1755], ["C", 1.0, 0.5, 0.19], ["C", 0.1667, 0.8333, 0.19], ["C", 0.0, 0.0, 0.19], ["C", 0.1667, 0.3333, 0.19], ["C", 0.3333, 0.6667, 0.19], ["C", 0.3333, 0.1667, 0.19], ["C", 0.5, 0.5, 0.19], ["C", 0.6667, 0.8333, 0.19], ["C", 0.5, 1.0, 0.19], ["C", 0.6667, 0.3333, 0.19], ["C", 0.8333, 0.6667, 0.19], ["C", 0.8333, 0.1667, 0.19], ["Si", 1.0, 0.5, 0.234], ["Si", 0.1667, 0.8333, 0.234], ["Si", 0.0, 0.0, 0.234], ["Si", 0.1667, 0.3333, 0.234], ["Si", 0.3333, 0.6667, 0.234], ["Si", 0.3333, 0.1667, 0.234], ["Si", 0.5, 0.5, 0.234], ["Si", 0.6667, 0.8333, 0.234], ["Si", 0.5, 1.0, 0.234], ["Si", 0.6667, 0.3333, 0.234], ["Si", 0.8333, 0.6667, 0.234], ["Si", 0.8333, 0.1667, 0.234], ["C", 0.1667, 0.6667, 0.2487], ["C", 0.3333, 0.0, 0.2487], ["C", 0.1667, 0.1667, 0.2487], ["C", 0.3333, 0.5, 0.2487], ["C", 0.5, 0.8333, 0.2487], ["C", 0.5, 0.3333, 0.2487], ["C", 0.6667, 0.6667, 0.2487], ["C", 0.8333, 0.0, 0.2487], ["C", 0.6667, 0.1667, 0.2487], ["C", 0.8333, 0.5, 0.2487], ["C", 0.0, 0.8333, 0.2487], ["C", 0.0, 0.3333, 0.2487], ["H", 0.1667, 0.6667, 0.2735], ["H", 0.3333, 0.0, 0.2735], ["H", 0.1667, 0.1667, 0.2735], ["H", 0.3333, 0.5, 0.2735], ["H", 0.5, 0.8333, 0.2735], ["H", 0.5, 0.3333, 0.2735], ["H", 0.6667, 0.6667, 0.2735], ["H", 0.8333, 0.0, 0.2735], ["H", 0.6667, 0.1667, 0.2735], ["H", 0.8333, 0.5, 0.2735], ["H", 0.0, 0.8333, 0.2735], ["H", 0.0, 0.3333, 0.2735], ["Ti", 0.1524, 0.0391, 0.7561], ["O", 0.5777, 0.1417, 0.9059], ["Ti", 0.2562, 0.5662, 0.7619], ["O", 0.7158, 0.7499, 0.909], ["O", 0.293, 0.3496, 0.8475], ["O", 0.8214, 0.4996, 0.8466], ["Hf", 0.3295, 0.8154, 0.8259], ["O", 0.3305, 0.6763, 0.9598], ["O", 0.6682, 0.3677, 0.6748], ["O", 0.6537, 0.848, 0.962], ["Hf", 0.9592, 0.4571, 0.724], ["Ti", 0.3936, 0.1301, 0.8193], ["O", 0.5233, 0.379, 0.7248], ["O", 0.8281, 0.1767, 0.9608], ["Hf", 0.9087, 0.829, 0.9293], ["Hf", 0.6776, 0.0526, 0.7104], ["O", 0.176, 0.8253, 0.674], ["O", 0.9964, 0.5036, 0.9601], ["O", 0.8157, 0.2534, 0.7326], ["Ti", 0.8578, 0.1212, 0.8521], ["O", 0.8084, 0.973, 0.7248], ["Ti", 0.7202, 0.3428, 0.8708], ["O", 0.541, 0.8474, 0.9068], ["Hf", 0.7588, 0.6229, 0.8096], ["O", 0.1369, 0.3337, 0.9608], ["O", 0.4924, 0.9913, 0.6758], ["Hf", 0.2221, 0.5064, 0.8646], ["O", 0.3439, 0.2087, 0.8956], ["O", 0.7652, 0.2253, 0.8511], ["O", 0.036, 0.1243, 0.7665], ["Ti", 0.4353, 0.3978, 0.7626], ["O", 0.151, 0.6361, 0.8404], ["O", 0.9585, 0.6745, 0.9148], ["O", 0.547, 0.1373, 0.7268], ["O", 0.2847, 0.9667, 0.8419], ["O", 0.8869, 0.1365, 0.8079], ["O", 0.983, 0.8847, 0.7384], ["O", 0.4272, 0.5558, 0.8949], ["O", 0.0353, 0.1032, 0.8486], ["O", 0.5002, 0.0141, 0.9605], ["Ti", 0.509, 0.677, 0.7041], ["O", 0.1834, 0.6346, 0.7276], ["O", 0.3479, 0.6759, 0.6752], ["O", 0.8298, 0.6795, 0.6747], ["O", 0.0559, 0.4589, 0.7703], ["O", 0.8115, 0.1532, 0.6745], ["Hf", 0.3831, 0.0761, 0.9248], ["O", 0.6216, 0.5965, 0.8482], ["O", 0.4857, 0.0358, 0.8047], ["O", 0.6464, 0.4419, 0.902], ["O", 0.3232, 0.7244, 0.785], ["O", 0.2722, 0.9763, 0.7316], ["O", 0.9948, 0.4817, 0.6773], ["Hf", 0.6328, 0.1877, 0.7714], ["Ti", 0.1514, 0.1547, 0.8833], ["O", 0.4107, 0.7087, 0.8497], ["O", 0.5016, 0.5218, 0.9621], ["O", 0.6618, 0.0174, 0.7643], ["Hf", 0.9643, 0.4889, 0.8121], ["O", 0.1296, 0.3049, 0.8962], ["O", 0.4713, 0.2473, 0.7797], ["Hf", 0.1509, 0.7026, 0.9296], ["O", 0.4971, 0.833, 0.7209], ["Hf", 0.6028, 0.7559, 0.8699], ["Ti", 0.7869, 0.4874, 0.9319], ["O", 0.6784, 0.6827, 0.7198], ["O", 0.986, 0.9823, 0.675], ["O", 0.278, 0.4094, 0.784], ["O", 0.2682, 0.2099, 0.7363], ["O", 0.848, 0.3827, 0.9081], ["Hf", 0.1166, 0.2338, 0.8084], ["O", 0.6798, 0.355, 0.9621], ["O", 0.8514, 0.1308, 0.9017], ["O", 0.9526, 0.658, 0.7974], ["O", 0.2127, 0.0999, 0.799], ["O", 0.8203, 0.6562, 0.9627], ["O", 0.531, 0.2808, 0.8471], ["O", 0.9662, 0.9739, 0.9631], ["Hf", 0.6656, 0.0397, 0.9275], ["O", 0.3359, 0.1597, 0.9615], ["O", 0.1527, 0.8342, 0.9636], ["O", 0.831, 0.5351, 0.7276], ["Hf", 0.4997, 0.673, 0.9362], ["O", 0.5105, 0.5262, 0.6747], ["O", 0.7749, 0.363, 0.7919], ["Hf", 0.3081, 0.8269, 0.7065], ["Hf", 0.9991, 0.3263, 0.9278], ["O", 0.0614, 0.3697, 0.8355], ["O", 0.7139, 0.9419, 0.8498], ["Hf", 0.4744, 0.4074, 0.8727], ["O", 0.2803, 0.8792, 0.9079], ["O", 0.1438, 0.5365, 0.9049], ["O", 0.5932, 0.5302, 0.7808], ["O", 0.3431, 0.1684, 0.6747], ["O", 0.7892, 0.8139, 0.7991], ["O", 0.0599, 0.9894, 0.9039], ["Hf", 0.822, 0.9809, 0.7735], ["Ti", 0.4016, 0.1748, 0.7145], ["O", 0.3918, 0.5458, 0.7352], ["Ti", 0.6874, 0.5158, 0.7025], ["Ti", 0.8637, 0.8545, 0.7055], ["O", 0.6662, 0.8362, 0.6746]]}, "structure_after_r2scan": {"lattice_angstrom": [[9.228, 5.328, 0.0], [-9.228, 5.328, 0.0], [0.0, 0.0, 43.036]], "sites_fractional": [["Si", 0.003, 0.498, 0.6398], ["Si", 0.1697, 0.8308, 0.6372], ["Si", 0.9978, 0.9951, 0.6372], ["Si", 0.1675, 0.3321, 0.6296], ["Si", 0.3376, 0.6686, 0.6374], ["Si", 0.3397, 0.1664, 0.6373], ["Si", 0.5057, 0.5029, 0.6374], ["Si", 0.6698, 0.8336, 0.6371], ["Si", 0.5011, 0.9995, 0.6382], ["Si", 0.67, 0.3378, 0.6374], ["Si", 0.8374, 0.6685, 0.6366], ["Si", 0.8295, 0.1603, 0.6369], ["C", 0.1682, 0.663, 0.623], ["C", 0.3351, 0.9992, 0.6225], ["C", 0.1687, 0.1645, 0.6237], ["C", 0.3358, 0.5001, 0.6229], ["C", 0.5028, 0.8342, 0.6224], ["C", 0.5018, 0.335, 0.6225], ["C", 0.6697, 0.6674, 0.6218], ["C", 0.8351, 0.9987, 0.6217], ["C", 0.6664, 0.1679, 0.623], ["C", 0.8388, 0.5013, 0.623], ["C", 0.0041, 0.8332, 0.6222], ["C", 0.9991, 0.3305, 0.6231], ["Si", 0.1665, 0.666, 0.579], ["Si", 0.3342, 0.9998, 0.5787], ["Si", 0.1667, 0.1655, 0.5779], ["Si", 0.3343, 0.5007, 0.5778], ["Si", 0.5005, 0.8341, 0.5787], ["Si", 0.5009, 0.3337, 0.5787], ["Si", 0.6675, 0.6668, 0.5784], ["Si", 0.8328, 0.9989, 0.5784], ["Si", 0.6657, 0.1664, 0.5789], ["Si", 0.8348, 0.5006, 0.579], ["Si", 0.0003, 0.8328, 0.5786], ["Si", 0.9991, 0.3331, 0.578], ["C", 0.1667, 0.5, 0.5638], ["C", 0.3333, 0.8333, 0.5638], ["C", 0.1667, 1.0, 0.5638], ["C", 0.3333, 0.3333, 0.5638], ["C", 0.5, 0.6667, 0.5638], ["C", 0.5, 0.1667, 0.5638], ["C", 0.6667, 0.5, 0.5638], ["C", 0.8333, 0.8333, 0.5638], ["C", 0.6667, 1.0, 0.5638], ["C", 0.8333, 0.3333, 0.5638], ["C", 0.0, 0.6667, 0.5638], ["C", 0.0, 0.1667, 0.5638], ["Si", 0.1667, 0.5, 0.5198], ["Si", 0.3333, 0.8333, 0.5198], ["Si", 0.1667, 1.0, 0.5198], ["Si", 0.3333, 0.3333, 0.5198], ["Si", 0.5, 0.6667, 0.5198], ["Si", 0.5, 0.1667, 0.5198], ["Si", 0.6667, 0.5, 0.5198], ["Si", 0.8333, 0.8333, 0.5198], ["Si", 0.6667, 1.0, 0.5198], ["Si", 0.8333, 0.3333, 0.5198], ["Si", 0.0, 0.6667, 0.5198], ["Si", 0.0, 0.1667, 0.5198], ["C", 0.1667, 0.6667, 0.5051], ["C", 0.3333, 0.0, 0.5051], ["C", 0.1667, 0.1667, 0.5051], ["C", 0.3333, 0.5, 0.5051], ["C", 0.5, 0.8333, 0.5051], ["C", 0.5, 0.3333, 0.5051], ["C", 0.6667, 0.6667, 0.5051], ["C", 0.8333, 0.0, 0.5051], ["C", 0.6667, 0.1667, 0.5051], ["C", 0.8333, 0.5, 0.5051], ["C", 0.0, 0.8333, 0.5051], ["C", 0.0, 0.3333, 0.5051], ["Si", 0.1667, 0.6667, 0.4612], ["Si", 0.3333, 0.0, 0.4612], ["Si", 0.1667, 0.1667, 0.4612], ["Si", 0.3333, 0.5, 0.4612], ["Si", 0.5, 0.8333, 0.4612], ["Si", 0.5, 0.3333, 0.4612], ["Si", 0.6667, 0.6667, 0.4612], ["Si", 0.8333, 0.0, 0.4612], ["Si", 0.6667, 0.1667, 0.4612], ["Si", 0.8333, 0.5, 0.4612], ["Si", 0.0, 0.8333, 0.4612], ["Si", 0.0, 0.3333, 0.4612], ["C", 1.0, 0.5, 0.4468], ["C", 0.1667, 0.8333, 0.4468], ["C", 0.0, 0.0, 0.4468], ["C", 0.1667, 0.3333, 0.4468], ["C", 0.3333, 0.6667, 0.4468], ["C", 0.3333, 0.1667, 0.4468], ["C", 0.5, 0.5, 0.4468], ["C", 0.6667, 0.8333, 0.4468], ["C", 0.5, 1.0, 0.4468], ["C", 0.6667, 0.3333, 0.4468], ["C", 0.8333, 0.6667, 0.4468], ["C", 0.8333, 0.1667, 0.4468], ["Si", 1.0, 0.5, 0.4028], ["Si", 0.1667, 0.8333, 0.4028], ["Si", 0.0, 0.0, 0.4028], ["Si", 0.1667, 0.3333, 0.4028], ["Si", 0.3333, 0.6667, 0.4028], ["Si", 0.3333, 0.1667, 0.4028], ["Si", 0.5, 0.5, 0.4028], ["Si", 0.6667, 0.8333, 0.4028], ["Si", 0.5, 1.0, 0.4028], ["Si", 0.6667, 0.3333, 0.4028], ["Si", 0.8333, 0.6667, 0.4028], ["Si", 0.8333, 0.1667, 0.4028], ["C", 0.1667, 0.6667, 0.3881], ["C", 0.3333, 0.0, 0.3881], ["C", 0.1667, 0.1667, 0.3881], ["C", 0.3333, 0.5, 0.3881], ["C", 0.5, 0.8333, 0.3881], ["C", 0.5, 0.3333, 0.3881], ["C", 0.6667, 0.6667, 0.3881], ["C", 0.8333, 0.0, 0.3881], ["C", 0.6667, 0.1667, 0.3881], ["C", 0.8333, 0.5, 0.3881], ["C", 0.0, 0.8333, 0.3881], ["C", 0.0, 0.3333, 0.3881], ["H", 0.1667, 0.6667, 0.3632], ["H", 0.3333, 0.0, 0.3632], ["H", 0.1667, 0.1667, 0.3632], ["H", 0.3333, 0.5, 0.3632], ["H", 0.5, 0.8333, 0.3632], ["H", 0.5, 0.3333, 0.3632], ["H", 0.6667, 0.6667, 0.3632], ["H", 0.8333, 0.0, 0.3632], ["H", 0.6667, 0.1667, 0.3632], ["H", 0.8333, 0.5, 0.3632], ["H", 0.0, 0.8333, 0.3632], ["H", 0.0, 0.3333, 0.3632], ["Si", 0.9975, 0.4992, 0.9998], ["Si", 0.1628, 0.8351, 0.0011], ["Si", 0.9942, 0.9969, 0.9994], ["Si", 0.1623, 0.3316, 0.9989], ["Si", 0.3295, 0.6672, 0.0011], ["Si", 0.3327, 0.1643, 0.9988], ["Si", 0.4986, 0.5008, 0.9998], ["Si", 0.6628, 0.8334, 0.0001], ["Si", 0.4982, 0.0011, 0.9995], ["Si", 0.6671, 0.3364, 0.9999], ["Si", 0.8312, 0.6659, 0.0], ["Si", 0.8323, 0.1683, 0.9995], ["C", 0.1635, 0.6667, 0.0145], ["C", 0.3321, 0.9992, 0.0147], ["C", 0.1646, 0.1653, 0.013], ["C", 0.3303, 0.4993, 0.014], ["C", 0.4971, 0.8338, 0.0145], ["C", 0.4985, 0.3339, 0.0137], ["C", 0.6655, 0.6677, 0.0142], ["C", 0.8297, 0.0006, 0.0141], ["C", 0.6653, 0.1678, 0.0139], ["C", 0.8331, 0.5011, 0.0148], ["C", 0.9963, 0.8328, 0.0151], ["C", 0.9977, 0.3334, 0.0144], ["Si", 0.166, 0.6664, 0.0585], ["Si", 0.3333, 0.9998, 0.0584], ["Si", 0.1663, 0.1662, 0.0576], ["Si", 0.3326, 0.4995, 0.0582], ["Si", 0.4995, 0.8336, 0.0585], ["Si", 0.4996, 0.3334, 0.058], ["Si", 0.6667, 0.667, 0.0583], ["Si", 0.8326, 0.0, 0.0582], ["Si", 0.6665, 0.1669, 0.0581], ["Si", 0.8335, 0.5002, 0.0585], ["Si", 0.9991, 0.8331, 0.0586], ["Si", 0.9993, 0.3332, 0.0583], ["C", 0.1667, 0.5, 0.073], ["C", 0.3333, 0.8333, 0.073], ["C", 0.1667, 1.0, 0.073], ["C", 0.3333, 0.3333, 0.073], ["C", 0.5, 0.6667, 0.073], ["C", 0.5, 0.1667, 0.073], ["C", 0.6667, 0.5, 0.073], ["C", 0.8333, 0.8333, 0.073], ["C", 0.6667, 1.0, 0.073], ["C", 0.8333, 0.3333, 0.073], ["C", 0.0, 0.6667, 0.073], ["C", 0.0, 0.1667, 0.073], ["Si", 0.1667, 0.5, 0.117], ["Si", 0.3333, 0.8333, 0.117], ["Si", 0.1667, 1.0, 0.117], ["Si", 0.3333, 0.3333, 0.117], ["Si", 0.5, 0.6667, 0.117], ["Si", 0.5, 0.1667, 0.117], ["Si", 0.6667, 0.5, 0.117], ["Si", 0.8333, 0.8333, 0.117], ["Si", 0.6667, 1.0, 0.117], ["Si", 0.8333, 0.3333, 0.117], ["Si", 0.0, 0.6667, 0.117], ["Si", 0.0, 0.1667, 0.117], ["C", 0.1667, 0.6667, 0.1317], ["C", 0.3333, 0.0, 0.1317], ["C", 0.1667, 0.1667, 0.1317], ["C", 0.3333, 0.5, 0.1317], ["C", 0.5, 0.8333, 0.1317], ["C", 0.5, 0.3333, 0.1317], ["C", 0.6667, 0.6667, 0.1317], ["C", 0.8333, 0.0, 0.1317], ["C", 0.6667, 0.1667, 0.1317], ["C", 0.8333, 0.5, 0.1317], ["C", 0.0, 0.8333, 0.1317], ["C", 0.0, 0.3333, 0.1317], ["Si", 0.1667, 0.6667, 0.1755], ["Si", 0.3333, 0.0, 0.1755], ["Si", 0.1667, 0.1667, 0.1755], ["Si", 0.3333, 0.5, 0.1755], ["Si", 0.5, 0.8333, 0.1755], ["Si", 0.5, 0.3333, 0.1755], ["Si", 0.6667, 0.6667, 0.1755], ["Si", 0.8333, 0.0, 0.1755], ["Si", 0.6667, 0.1667, 0.1755], ["Si", 0.8333, 0.5, 0.1755], ["Si", 0.0, 0.8333, 0.1755], ["Si", 0.0, 0.3333, 0.1755], ["C", 1.0, 0.5, 0.19], ["C", 0.1667, 0.8333, 0.19], ["C", 0.0, 0.0, 0.19], ["C", 0.1667, 0.3333, 0.19], ["C", 0.3333, 0.6667, 0.19], ["C", 0.3333, 0.1667, 0.19], ["C", 0.5, 0.5, 0.19], ["C", 0.6667, 0.8333, 0.19], ["C", 0.5, 1.0, 0.19], ["C", 0.6667, 0.3333, 0.19], ["C", 0.8333, 0.6667, 0.19], ["C", 0.8333, 0.1667, 0.19], ["Si", 1.0, 0.5, 0.234], ["Si", 0.1667, 0.8333, 0.234], ["Si", 0.0, 0.0, 0.234], ["Si", 0.1667, 0.3333, 0.234], ["Si", 0.3333, 0.6667, 0.234], ["Si", 0.3333, 0.1667, 0.234], ["Si", 0.5, 0.5, 0.234], ["Si", 0.6667, 0.8333, 0.234], ["Si", 0.5, 1.0, 0.234], ["Si", 0.6667, 0.3333, 0.234], ["Si", 0.8333, 0.6667, 0.234], ["Si", 0.8333, 0.1667, 0.234], ["C", 0.1667, 0.6667, 0.2487], ["C", 0.3333, 0.0, 0.2487], ["C", 0.1667, 0.1667, 0.2487], ["C", 0.3333, 0.5, 0.2487], ["C", 0.5, 0.8333, 0.2487], ["C", 0.5, 0.3333, 0.2487], ["C", 0.6667, 0.6667, 0.2487], ["C", 0.8333, 0.0, 0.2487], ["C", 0.6667, 0.1667, 0.2487], ["C", 0.8333, 0.5, 0.2487], ["C", 0.0, 0.8333, 0.2487], ["C", 0.0, 0.3333, 0.2487], ["H", 0.1667, 0.6667, 0.2735], ["H", 0.3333, 0.0, 0.2735], ["H", 0.1667, 0.1667, 0.2735], ["H", 0.3333, 0.5, 0.2735], ["H", 0.5, 0.8333, 0.2735], ["H", 0.5, 0.3333, 0.2735], ["H", 0.6667, 0.6667, 0.2735], ["H", 0.8333, 0.0, 0.2735], ["H", 0.6667, 0.1667, 0.2735], ["H", 0.8333, 0.5, 0.2735], ["H", 0.0, 0.8333, 0.2735], ["H", 0.0, 0.3333, 0.2735], ["Ti", 0.1684, 0.0243, 0.7551], ["O", 0.5889, 0.1268, 0.907], ["Ti", 0.2686, 0.5561, 0.7638], ["O", 0.7867, 0.7922, 0.9004], ["O", 0.322, 0.2683, 0.8441], ["O", 0.8395, 0.5032, 0.8467], ["Hf", 0.3315, 0.8101, 0.8289], ["O", 0.3259, 0.6704, 0.9617], ["O", 0.6717, 0.3605, 0.6749], ["O", 0.6436, 0.8296, 0.9615], ["Hf", 0.9763, 0.451, 0.7245], ["Ti", 0.3932, 0.1255, 0.8241], ["O", 0.5388, 0.3739, 0.7254], ["O", 0.8349, 0.1713, 0.9607], ["Hf", 0.9476, 0.8375, 0.9284], ["Hf", 0.6945, 0.0514, 0.711], ["O", 0.1817, 0.8214, 0.6745], ["O", 0.9986, 0.5009, 0.9609], ["O", 0.8471, 0.2464, 0.7303], ["Ti", 0.884, 0.1123, 0.8546], ["O", 0.8201, 0.9668, 0.7267], ["Ti", 0.7559, 0.3472, 0.8708], ["O", 0.5598, 0.8304, 0.9069], ["Hf", 0.7899, 0.6251, 0.8096], ["O", 0.1469, 0.3312, 0.9612], ["O", 0.4961, 0.9932, 0.6766], ["Hf", 0.2468, 0.5217, 0.8667], ["O", 0.3815, 0.2253, 0.8993], ["O", 0.8632, 0.2771, 0.8522], ["O", 0.0571, 0.1141, 0.7664], ["Ti", 0.4624, 0.3953, 0.7642], ["O", 0.1567, 0.6301, 0.8463], ["O", 0.9763, 0.6678, 0.9146], ["O", 0.5721, 0.1434, 0.7293], ["O", 0.2952, 0.968, 0.848], ["O", 0.9213, 0.1395, 0.81], ["O", 0.0016, 0.8748, 0.7352], ["O", 0.4478, 0.5487, 0.8926], ["O", 0.0486, 0.0869, 0.8513], ["O", 0.5063, 0.0063, 0.9609], ["Ti", 0.5201, 0.6719, 0.7046], ["O", 0.1985, 0.6266, 0.7291], ["O", 0.3543, 0.6724, 0.6753], ["O", 0.8376, 0.6754, 0.6747], ["O", 0.0704, 0.4425, 0.7708], ["O", 0.8153, 0.1465, 0.6738], ["Hf", 0.3893, 0.0655, 0.9254], ["O", 0.6366, 0.5921, 0.8463], ["O", 0.4791, 0.0209, 0.8073], ["O", 0.6782, 0.4479, 0.9008], ["O", 0.3227, 0.7064, 0.7892], ["O", 0.2954, 0.9706, 0.7312], ["O", 0.005, 0.4803, 0.6774], ["Hf", 0.6277, 0.1675, 0.7755], ["Ti", 0.1896, 0.1546, 0.8831], ["O", 0.4268, 0.7156, 0.8508], ["O", 0.5012, 0.5182, 0.9619], ["O", 0.6768, 0.0136, 0.7683], ["Hf", 0.9782, 0.4595, 0.814], ["O", 0.1502, 0.2968, 0.8942], ["O", 0.4851, 0.2502, 0.785], ["Hf", 0.1623, 0.6944, 0.9315], ["O", 0.5096, 0.8322, 0.7211], ["Hf", 0.631, 0.7576, 0.8695], ["Ti", 0.808, 0.4863, 0.9333], ["O", 0.6901, 0.6778, 0.7198], ["O", 0.9911, 0.9826, 0.6747], ["O", 0.3027, 0.3967, 0.7843], ["O", 0.2933, 0.2003, 0.7376], ["O", 0.8687, 0.3776, 0.9099], ["Hf", 0.1451, 0.2181, 0.8089], ["O", 0.6851, 0.3546, 0.962], ["O", 0.8651, 0.1197, 0.9027], ["O", 0.9714, 0.6304, 0.797], ["O", 0.2196, 0.063, 0.7979], ["O", 0.8317, 0.659, 0.9614], ["O", 0.5706, 0.2698, 0.8501], ["O", 0.971, 0.9753, 0.9622], ["Hf", 0.6745, 0.0261, 0.9286], ["O", 0.3436, 0.1523, 0.9618], ["O", 0.154, 0.8329, 0.9631], ["O", 0.8423, 0.5236, 0.7277], ["Hf", 0.4777, 0.6559, 0.9364], ["O", 0.5144, 0.5225, 0.6751], ["O", 0.7901, 0.3325, 0.7939], ["Hf", 0.3171, 0.8156, 0.7056], ["Hf", 0.0131, 0.3135, 0.9272], ["O", 0.1369, 0.3872, 0.8323], ["O", 0.7201, 0.9486, 0.8492], ["Hf", 0.5083, 0.4012, 0.8717], ["O", 0.3053, 0.8629, 0.91], ["O", 0.1713, 0.5301, 0.909], ["O", 0.6274, 0.5332, 0.7802], ["O", 0.3482, 0.1673, 0.675], ["O", 0.8272, 0.8203, 0.8001], ["O", 0.1288, 0.9976, 0.9078], ["Hf", 0.8428, 0.9838, 0.7753], ["Ti", 0.4208, 0.1692, 0.7134], ["O", 0.4086, 0.5468, 0.7364], ["Ti", 0.7016, 0.5108, 0.703], ["Ti", 0.8744, 0.8511, 0.7049], ["O", 0.6744, 0.8346, 0.6751]]}, "definitions": "The barrier for holes is the channel's valence edge less the insulator's, and that for electrons is the insulator's conduction edge less the channel's. By our own rule, the glass's valence edge passes over one filled level for every 20 anions, which in oxides usually puts it 0.2 to 0.7 eV under the highest, and with nitrogen can put it further. Its conduction edge passes over up to as many empty levels that are spread over fewer than ten atoms.", "run_times": ["r²SCAN and HSE06 on the channel's crystal (8 atoms): 8 s on 16 vCPUs (Intel Xeon).", "melt, quench and vibrations of the glass with PET-MAD, 6 runs (105 atoms): 1,919 to 3,175 s each on 4 vCPUs (AMD EPYC).", "r²SCAN relaxation of the glass in the DFT code, 6 runs (105 atoms): 136 to 359 s each on 16 vCPUs (AMD EPYC).", "levels of the glass in the DFT code, once with HSE06 and twice with dielectric-dependent PBE0, 6 runs (105 atoms): 445 to 846 s each on 16 vCPUs (AMD EPYC, Intel Xeon).", "melt and quench of the insulator on the channel with PET-MAD, 10 runs (270 atoms): 903 to 2,953 s each on 16 vCPUs (AMD EPYC, Intel Xeon).", "r²SCAN relaxation of the stack in the DFT code, 10 runs (366 atoms): 216 to 554 s each on 16 vCPUs (AMD EPYC, Intel Xeon)."]}